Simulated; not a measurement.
{"formula": "Ni9PdPt2", "space_group": "P4/mmm", "property": "magnetic ground state among collinear orders", "method": {"name": "r²SCAN", "program": "dft", "known_error": "On metals of V to Ni other than oxides and halides in our tests, it told rightly whether a magnet has a net moment or is an antiferromagnet in 82 of 96, made strong magnets' net moments 14% too large on average, and gave moments to 13 of 22 that have no magnetic order. Its competing phases and elements may have used any of our builds. Put on one zero, their energies agreed within 0.13 meV per atom in nine of ten, but about one magnetic run in fifty ended in another state."}, "notes": ["The moments are spins alone, and a site's is that within a sphere whose radius is about 0.4 of its atom's shortest bond.", "A label such as Ni1 counts that element's sites, in the structure's order.", "The values with spin–orbit coupling rest on a further run, with no atom moved and the spins started along c. All the others leave it out.", "Moments that are too large can reverse the polarisation's sign, as they do in iron.", "In our tests r²SCAN made most magnetic metals' net moments too large, a few by over half. A weak moment can be several times too large, and even a large one may not be real."], "caution": "Some of these results are doubtful; see the notes after them.", "structure": {"cell": {"a": 3.622, "c": 10.835}, "sites": [["Ni", "1a", 0, 0, 0], ["Ni", "2e", 0, 0.5, 0.5], ["Ni", "2g", 0, 0, 0.3332], ["Ni", "4i", 0, 0.5, 0.1665], ["Pd", "1c", 0.5, 0.5, 0], ["Pt", "2h", 0.5, 0.5, 0.3325]], "relaxed_in": "r²SCAN", "starting_structure": "a calculated one from the Alexandria database"}, "values": {"magnetic_order": "ferromagnetic", "kind_of_order_is_decided_in_this_method": true, "net_moment_μB_per_formula_unit": 8.45, "magnetisation_T": 0.69, "site_moments_μB": {"Ni1": 0.92, "Ni2": 0.9, "Ni3": 0.89, "Ni4": 0.9, "Pd": 0.29, "Pt": 0.37}, "spin_polarisation_at_fermi_level_percent": -77, "with_spin_orbit": {"sizes_of_spin_moments_μB": {"Ni": 0.91, "Pd": 0.3, "Pt": 0.37}, "net_spin_moment_μB_per_formula_unit": 8.58}, "without_it_on_the_same_k_points": {"sizes_of_spin_moments_μB": {"Ni": 0.92, "Pd": 0.3, "Pt": 0.38}, "net_spin_moment_μB_per_formula_unit": 8.72}, "list_of_orders": [{"order": "parallel spins", "energy_meV_per_magnetic_atom": 0}, {"order": "spins opposed in none of the Ni1–Ni4 pairs at 2.56 Å, all of the Ni3–Ni4 pairs at 2.56 Å and all of the Ni2–Ni4 pairs at 3.61 Å (no moment on Pt)", "energy_meV_per_magnetic_atom": 61}, {"order": "spins opposed in 1/4 of the Ni1–Ni4 pairs at 2.56 Å, 1/4 of the Ni3–Ni4 pairs at 2.56 Å and half of the Ni2–Ni4 pairs at 3.61 Å (no moment on Pt)", "energy_meV_per_magnetic_atom": 88}, {"order": "spins opposed in all of the Ni4–Pt pairs at 2.55 Å, all of the Ni1–Ni4 pairs at 2.56 Å, all of the Ni3–Ni4 pairs at 2.56 Å and all of the Ni2–Ni4 pairs at 3.61 Å (0.3 to 0.9 μB on Ni and 0.2 μB on Pt)", "energy_meV_per_magnetic_atom": 90}]}, "ground_state": {"method": "r²SCAN", "program": "dft", "energy_above_hull_meV_per_atom": 14}, "notes_on_the_results": {"notes": ["By their coarse meshes of k-points, the list's energies can be several meV off.", "The polarisation is averaged over about 0.1 eV, and is negative since it favours the minority spin.", "This is the lowest state found from 35 collinear starts. The list's distances and energies, per Ni, are from rougher runs with fewer k-points, on the structure relaxed from parallel spins. With the two compared states relaxed and with the full k-points, the best other state lies 55 meV per Ni higher. The list leaves out further states, from +90 up."]}}